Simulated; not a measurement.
{"fragment": "Al(CH2CHCH2)(CH3)", "formula": "AlC4H8", "face": "NiAl(110)", "about": "Part of a network of reactions for the thermal atomic layer deposition of NiAl on itself. The slab was cut from the crystal at rev-vdW-DF2's lattice (a = 2.881 Å), and is 6.2 Å thick, with its lowest 50% of atoms held and Al and Ni outermost. In rev-vdW-DF2 it had the lowest surface energy of 8 endings of 5 low-index faces that aren't polar, each in its smallest cell, at chemical potentials midway between those of the film's equilibria with its two neighbouring solids. In rev-vdW-DF2's tests of this slab with Cl, CO and an adatom, a finer k-mesh than the energies' moved an energy of adsorption by up to 0.02 eV (1.2%), a wider cell (where the site was the same) by 0.01 eV (1.1%), and more held layers by 0.04 eV (2.9%), where the percentages are of those energies' mean size.", "method": "Plane-wave PAW DFT. rev-vdW-DF2 made the structures and vibrations, from starts that learned potentials proposed, and r²SCAN+rVV10, optB88-vdW and RPBE are single points on those structures. optB88-vdW is close kin to rev-vdW-DF2, so their agreement shows little, and RPBE has no dispersion, so it binds large fragments too weakly. A star marks what is adsorbed. Each fragment is alone in its cell on a clean face, where a film that grows is crowded and rough. Energies are electronic, with no zero-point energy unless they say so. The slab is Al32Ni32, with its lowest 32 atoms held, in a cell of 0.94 nm² by 22.5 Å, with a dipole correction. Its k-mesh is 2×2 shifted for structures and 3×3 for energies, which are extrapolated from a Gaussian smearing of 0.2 eV. Each energy had a search for lower electronic states. rev-vdW-DF2's also tested for a magnet, and the other methods have spin only where it found one. Free molecules and solids were relaxed in rev-vdW-DF2 too, in cells and meshes of their own, and each method has one cutoff for them and the slab. Atoms count as bonded within 1.22 times the sum of their covalent radii plus 0.1 Å, and hollows of different stacking aren't told apart. Wavenumbers are with the slab held still, so by the reduced mass the stretch of a bond to one of its atoms is too low, by up to about half where that atom is much the lighter.", "search": "The learned potential PET-MAD relaxed 112 starts, which were made by docking it at random sites. It then tried 96 changes to the lowest. Another learned potential relaxed 144 more starts. DFT relaxed 5 of the proposed structures.", "known_errors": ["Against 9 binding energies of H, O and small molecules on Ru, Rh and Ir, derived from measurements, the mean absolute error was 0.33 eV (29% of the mean size) in rev-vdW-DF2, 0.49 (43%) in r²SCAN+rVV10, 0.33 (29%) in optB88-vdW and 0.29 (25%) in RPBE. In rev-vdW-DF2, all of them were too strong. RPBE's error is mostly that of NH₃ and two alkanes, which it binds too weakly or not at all. In rev-vdW-DF2, 7 differences between them of over 0.2 eV (0.61 on average) were 25% off, and 100% had the right sign. So rev-vdW-DF2 missed our pass mark (0.2 eV and 25%, with differences under 50% off and 85% right in sign). Trends between faces are barely tested. No measured case had a halogen, a precursor or a large ligand, or was on Mo or a compound.", "In all 26 whole reactions that were checked against tabulated enthalpies (of metal halides, carbonyls and RuO₄), all four methods put the way from the gaseous precursor to the film too far uphill, by a mean 1.6 to 1.9 eV a molecule (47% to 57% of the mean size). Their spread doesn't show this error, and how it's shared among the steps is unknown.", "A random 75 early fragments were searched again, about three times as hard and from another seed. In rev-vdW-DF2 that found a state over 0.1 eV lower (3% of a mean formation energy) in 6 of them, by at most 0.8 eV. The larger ones among them had had about 50 to 65 starts on PET-MAD, where later ones have 112."], "formation_energy_eV": {"reaction": "Al(solid) + 4 CH4(g) → Al(CH2CHCH2)(CH3)* + 4 H2(g)", "rev-vdW-DF2": 2.59, "r²SCAN+rVV10": 2.84, "optB88-vdW": 2.4, "RPBE": 3.81, "range": "1.41 eV, 48% of their mean size (0.44 eV without RPBE)", "signs": "agree"}, "in_rev-vdW-DF2": {"bonded": "Al to 2 Al and 2 Ni; C to 1 Al", "bonds_to_the_slab_Å": {"Al1–Ni(s)": [2.44, 2.56], "Al1–Al(s)": [2.89, 2.93], "C2–Al(s)": [2.35]}, "own_bonds_Å": {"C2–C5": 1.38, "Al1–C7": 2.09, "C5–C7": 1.43, "Al1–C10": 1.99}, "bader_charge_e": 0.35, "bader_charges_e": {"Al1": 1.82, "C2": -0.35, "C5": -0.03, "C7": -0.52, "C10": -0.7}, "work_function_eV": {"clean": 4.89, "with_it": 4.31}, "d_band_centre_of_the_bonded_atoms_when_clean_eV": -1.53, "largest_move_of_a_slab_atom_Å": 0.22, "wavenumbers_cm-1": "49 60 71 75 101 145 154 165 190 229 311 400 460 579 591 639 650 725 803 921 949 989 1012 1159 1205 1254 1367 1384 1395 1430 1519 2908 2949 2981 3002 3003 3009 3023 3096", "poses_and_their_eV_above_it_on_the_structures_mesh": [["Al to 2 Al and 2 Ni; C to 1 Al", 0.0], ["Al to 2 Al and 2 Ni; C to 1 Ni (×2); C to 1 Al", 0.03], ["Al to 2 Al and 2 Ni; C to 1 Al", 0.04], ["Al to 2 Al and 2 Ni; C to 1 Ni", 0.08]], "structure_Å": "Al1 0.00 0.00 1.95; C2 3.59 1.10 2.54; H3 3.16 2.07 2.82; H4 4.68 1.08 2.42; C5 2.93 -0.07 2.85; H6 3.46 -1.01 2.65; C7 1.58 -0.17 3.31; H8 1.26 0.68 3.93; H9 1.34 -1.13 3.80; C10 -1.52 0.28 3.21; H11 -2.50 0.46 2.73; H12 -1.62 -0.63 3.83; H13 -1.30 1.13 3.87; Al(s) -1.77 1.08 -0.07; Al(s) 1.64 -1.37 -0.06; Ni(s) 0.72 1.01 -0.15; Ni(s) -0.83 -1.27 -0.12; Al(s) 3.25 1.03 0.22"}, "run_times": ["a search for a fragment's poses with the learned potential PET-MAD (77 atoms): 907 s on 16 vCPUs (AMD EPYC).", "relaxations with a learned potential, and not DFT (77 atoms): 43 s on one shared H100.", "rev-vdW-DF2 relaxation of a slab, 6 runs (64 to 77 atoms): 23 to 102 s each on 16 vCPUs (AMD EPYC).", "rev-vdW-DF2 single point on a slab, with a search for lower electronic states, 4 runs (64 to 77 atoms): 11 to 173 s each on 16 vCPUs (AMD EPYC).", "r²SCAN+rVV10 single point on a slab, with a search for lower electronic states, 2 runs (64 to 77 atoms): 71 to 123 s each on 16 vCPUs (AMD EPYC).", "optB88-vdW single point on a slab, with a search for lower electronic states, 2 runs (64 to 77 atoms): 18 to 39 s each on 16 vCPUs (AMD EPYC).", "RPBE single point on a slab, with a search for lower electronic states, 2 runs (64 to 77 atoms): 17 to 33 s each on 16 vCPUs (AMD EPYC).", "rev-vdW-DF2 force constants of an adsorbate by finite differences in the DFT code, 3 runs (77 atoms): 236 to 349 s each on 16 vCPUs (AMD EPYC)."]}